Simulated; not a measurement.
{"formula": "RbIn5S8", "space_group": "C2/m", "property": "band gap under pressure", "method": {"name": "r²SCAN, from cells of slightly less and more volume with the shape and atoms relaxed, at 0 K", "program": "dft", "known_error": "In our tests of r²SCAN on nine mostly stiff crystals without moments, the gap's dE/d ln V was on average 1.0 eV from the measured one and its dE/dP 7 meV per GPa, though a soft crystal's error per GPa can be many times that."}, "notes": ["The remaining notes are on the crystal's structure and ground state.", "The gap in r²SCAN is typically 20 to 30% too narrow, by our tests."], "values": {"gap_slope_with_pressure_meV_per_GPa": 71.2, "gap_slope_with_log_volume_eV": -3.07, "least_direct_gap_slope_with_log_volume_eV": -4.94, "hydrostatic_bulk_modulus_GPa": 43.1}, "structure": {"cell": {"a": 19.122, "b": 3.883, "c": 9.346, "beta": 103.11}, "sites": [["Rb", "2a", 0, 0, 0], ["In", "2d", 0, 0.5, 0.5], ["In", "4i", 0.1484, 0, 0.4224], ["In", "4i", 0.2111, 0, 0.8389], ["S", "4i", 0.0837, 0, 0.6313], ["S", "4i", 0.2634, 0, 0.3469], ["S", "4i", 0.3345, 0, 0.0209], ["S", "4i", 0.4264, 0, 0.705]], "relaxed_in": "r²SCAN", "starting_structure": "a calculated one from the Materials Project"}, "ground_state": {"method": "r²SCAN", "program": "dft", "energy_above_hull_meV_per_atom": 0, "band_gap_eV": 1.93, "magnetic_order": "none"}, "notes_on_the_results": {"notes": ["With 2% less and more volume (steps of 0.02 in ln V), and the shape and atoms relaxed, the pressure changes by +0.92 and −0.80 GPa, which is a bulk modulus of 43.1 GPa. Each 1% of volume changes a by 0.25%, b by 0.26% and c by 0.50%, and the angles too.", "The r²SCAN gap changes by +63 meV when squeezed and by −60 meV when stretched, so dE/d ln V is −3.07 eV and dE/dP is 71.2 meV per GPa.", "The least direct gap changes by +96 meV when squeezed and by −102 meV when stretched, so its dE/d ln V is −4.94 eV and its dE/dP is 114.5 meV per GPa."]}, "run_times": {"this_property": ["r²SCAN relaxation in a fixed cell, 9 runs (14 atoms, 144 k-points): from 15 s (3 steps) to 36 s (5 steps) on 16 vCPUs (AMD EPYC), summing to 3.7 min.", "r²SCAN single point with band energies (14 atoms, 36 k-points, bands at 41 k-points): 9 s on 16 vCPUs (AMD EPYC).", "r²SCAN single point with band energies, 2 runs (14 atoms, 24 k-points, bands at 38 k-points): 21 to 22 s each on 4 vCPUs (AMD EPYC).", "Together these used 64 vCPU-minutes."]}}